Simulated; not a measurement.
{"formula": "RhSnBi", "space_group": "F-43m", "property": "Bader charges", "method": {"name": "r²SCAN, with Bader's analysis of the density", "program": "our DFT code", "known_error": "In our tests on over 100 crystals, our DFT code's and VASP's mean charges of an element differed by 0.01 e in the median, and by about 0.3 e at most, in perchlorates, where our DFT code's match a calculation with all the electrons."}, "notes": ["A Bader charge is not an oxidation state: in a salt it's usually smaller, and in an alloy it also counts how the atoms share the space.", "Our own script averages the atoms' charges, and gives any maximum of the density on a bond between two like atoms of a non-metal or metalloid to those atoms.", "Electrons between the atoms, as in an electride, count as an atom's unless the density has a maximum there.", "The values leave out spin–orbit coupling."], "structure": {"cell": {"a": 6.53}, "sites": [["Rh", "4a", 0, 0, 0], ["Sn", "4c", 0.25, 0.25, 0.25], ["Bi", "4d", 0.75, 0.75, 0.75]], "relaxed_in": "r²SCAN", "starting_structure": "a calculated one from the Alexandria database"}, "values": {"mean_charges_e": {"Rh": -0.77, "Sn": 0.46, "Bi": 0.31}, "mean_basin_volumes_Å3": {"Rh": 20.9, "Sn": 22.9, "Bi": 25.8}}, "ground_state": {"method": "r²SCAN", "program": "our DFT code", "energy_above_hull_meV_per_atom": 122, "magnetic_order": "none"}, "notes_on_the_results": {"notes": ["The remaining notes are on the crystal's structure and ground state.", "Spin–orbit coupling takes the ground state's density of states at the Fermi level from 0.58 to 0.45 per eV per atom."]}, "run_times": {"this_property": ["Our DFT code, r²SCAN single point with Bader charges (3 atoms, 15×15×15 k-mesh): 19 s on 4 vCPUs (Intel Xeon)."]}}